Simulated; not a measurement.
{"formula": "Cu2PdSn", "space_group": "Pmmn", "property": "electric field gradients and quadrupole couplings", "method": {"name": "r²SCAN", "program": "our DFT code", "known_error": "In our tests on 74 crystals, 83 quadrupole couplings of various elements lay typically 10% from the measured ones, and within 25% four times in five, though small ones can be far off."}, "notes": ["The gradients are for atoms at rest. Vzz is the tensor's principal value of largest size. A coupling is the size of eQVzz/h, for the isotope's tabulated quadrupole moment Q (Stone, IAEA, INDC(NDS)-0833, 2021).", "Spin–orbit coupling is left out, which can move the gradients at and beside Sn. In our tests it moved some heavy elements' by next to nothing, and Bi's in Bi₂Se₃ by over half.", "The gradient at Pd is what is left of large parts that cancel. In our repeats of gradients over 0.3 × 10²¹ V/m² that passed our other checks, our DFT code's and VASP's sizes differed by over a quarter at 3 of 36 sites of Pd and 12 of 55 of Pt."], "caution": "Some of these results are doubtful; see the notes after them.", "structure": {"origin_choice": 2, "cell": {"a": 4.411, "b": 5.515, "c": 4.832}, "sites": [["Cu", "4e", 0.25, 0.0019, 0.1506], ["Pd", "2a", 0.25, 0.25, 0.663], ["Sn", "2b", 0.25, 0.75, 0.6712]], "relaxed_in": "r²SCAN", "starting_structure": "a calculated one from the Open Quantum Materials Database"}, "values": {"sites": {"Cu": {"Vzz_1e21_V_per_m2": 1.25, "asymmetry": 0.9, "Vzz_axis": "at 70° to its shortest bond (to Cu)", "isotope": "63Cu", "quadrupole_coupling_size_MHz": 6.64, "highest_NQR_line_MHz": 3.74}, "Pd": {"Vzz_1e21_V_per_m2": -3.22, "asymmetry": 0.34, "isotope": "105Pd", "quadrupole_coupling_size_MHz": 51.3, "highest_NQR_line_MHz": 15.1}, "Sn": {"Vzz_1e21_V_per_m2": 3.72, "asymmetry": 0.57}}}, "ground_state": {"method": "r²SCAN", "program": "our DFT code", "energy_above_hull_meV_per_atom": 75, "magnetic_order": "none"}, "notes_on_the_results": {"notes": ["By Löwdin's projections, Cu's d orbitals hold 9.78 electrons, and dxy + dx²−y² − (dxz + dyz)/2 − dz² is +0.01, with z along the axis of Vzz. These counts move charge from anions to cations, so they compare only between sites with like neighbours, and to about 0.03 electron. A positive imbalance makes Vzz more positive, but uneven p orbitals, which aren't counted, often outweigh it.", "At Pd and Sn, a coarser mesh of k-points may change the gradient by up to a quarter, or by 0.04 × 10²¹ V/m² where it is small.", "Where the asymmetry is near 1, Vzz's sign and axis say little."]}, "run_times": {"this_property": ["Our DFT code, r²SCAN single point with electric field gradients, 2 runs (8 atoms): 13 s (1,584 k-points) and 30 s (3,388 k-points) on 16 vCPUs (AMD EPYC).", "Our DFT code, r²SCAN single point (8 atoms, 756 k-points): 45 s on 4 vCPUs (AMD EPYC).", "Together these used 14 vCPU-minutes."]}}